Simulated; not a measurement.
{"formula": "NiPt5", "space_group": "Cmmm", "property": "phonon spectrum", "method": {"name": "harmonic phonons by finite displacements in r²SCAN", "program": "The DFT code for the forces and phonopy 4.13 for the interpolation, with our own scripts for the force constants and sums", "known_error": "In our tests on crystals that r²SCAN makes magnetic metals, the highest optical frequency at Γ, without any longitudinal shift, was typically 4% from the measured one and at worst 19% (12 crystals), but it gave a stable ferromagnet (hcp Co) a large imaginary mode in two programs."}, "notes": ["The force constants are from frozen waves at 10 distinct wavevectors, on a superlattice that is at least 11 Å across.", "Its magnetic state has less symmetry than its space group, as has any distortion that comes with it, which can split modes, and where it makes two kinds of one named point, the softer is listed.", "The electrons are smeared by 0.15 eV, which weakens any anomaly that comes from the Fermi surface.", "The sums over the modes are given whether or not the crystal survives to each temperature, and leave out anharmonicity, thermal expansion, the electrons' part and the spins' part.", "The k-points can move a metal's low modes far: in our tests a denser mesh raised one by half in one metal, and made a large imaginary one real in another.", "The spectrum is that of this magnetic state, and weak moments that the real metal lacks could hide an instability.", "An instability that the Fermi surface causes between the calculated wavevectors could be missed, as could a weak one to a uniform strain.", "The Debye temperature is that of a Debye spectrum with the same mean frequency, and can lie far from the usual one, which rests on the sound waves.", "The dispersion's lines are in the reciprocal axes of the conventional cell, and run from Γ up to the wave that doubles the primitive cell. A point with * is interpolated, which is least sure for the lowest branches, and can make a real mode imaginary. The moments make some equivalent directions unlike. Each line is only one of those, and its indices don't say which.", "Wavevectors q are in the reciprocal axes of the conventional cell. After ≡ comes the shortest equivalent one.", "The values leave out spin–orbit coupling.", "The remaining notes are on the crystal's structure and ground state.", "r²SCAN can give a metal moments that are too large, or that the real one lacks, and can choose the wrong order."], "caution": "The crystal's structure or ground state is in some doubt; see the notes after the results.", "values": {"has_imaginary_modes": false, "highest_frequency_cm-1": 212, "optical_frequencies_at_gamma_cm-1": [91, 95, 105, 116, 117, 118, 145, 152, 156, 157, 162, 177, 180, 198, 204], "frequencies_at_zone_boundary_cm-1": {"q = (0, 0, 1/2)": [49, 72, 74, 88, 94, 106, 109, 116, 122, 134, 136, 148, 157, 160, 166, 178, 188, 194], "q = (1, 0, 0) ≡ (0, 1, 0)": [54, 56, 56, 59, 96, 107, 113, 116, 119, 124, 152, 152, 159, 172, 173, 185, 191, 211], "q = (1, 0, 1/2) ≡ (0, 1, 1/2)": [56, 65, 83, 83, 92, 94, 102, 105, 114, 140, 142, 145, 159, 166, 174, 177, 184, 193], "q = (1/2, 1/2, 0)": [57, 64, 79, 92, 94, 95, 100, 112, 118, 136, 139, 153, 161, 162, 162, 182, 190, 196], "q = (1/2, 1/2, 1/2)": [61, 72, 73, 80, 81, 103, 104, 107, 111, 122, 131, 144, 163, 179, 186, 187, 210, 212]}, "dispersion_cm-1": {"(ζ, 0, 0)": {"ζ = 0": [0, 0, 0, 91, 95, 105, 116, 117, 118, 145, 152, 156, 157, 162, 177, 180, 198, 204], "ζ = 1/4*": [39, 45, 76, 84, 90, 94, 112, 113, 116, 133, 142, 152, 153, 166, 176, 186, 190, 203], "ζ = 1/2*": [59, 67, 77, 94, 94, 98, 102, 107, 124, 136, 139, 153, 158, 162, 165, 176, 188, 198], "ζ = 3/4*": [43, 54, 58, 69, 102, 113, 113, 119, 123, 130, 147, 153, 161, 162, 175, 176, 185, 203], "ζ = 1": [54, 56, 56, 59, 96, 107, 113, 116, 119, 124, 152, 152, 159, 172, 173, 185, 191, 211]}, "(0, ζ, 0)": {"ζ = 0": [0, 0, 0, 91, 95, 105, 116, 117, 118, 145, 152, 156, 157, 162, 177, 180, 198, 204], "ζ = 1/4*": [14, 15, 29, 87, 91, 106, 115, 117, 120, 145, 152, 153, 159, 162, 175, 183, 196, 205], "ζ = 1/2*": [28, 30, 57, 79, 82, 108, 113, 118, 121, 142, 149, 152, 161, 164, 173, 187, 193, 208], "ζ = 3/4*": [41, 44, 68, 71, 82, 108, 113, 119, 121, 129, 151, 152, 159, 170, 172, 188, 190, 210], "ζ = 1": [54, 56, 56, 59, 96, 107, 113, 116, 119, 124, 152, 152, 159, 172, 173, 185, 191, 211]}, "(0, 0, ζ)": {"ζ = 0": [0, 0, 0, 91, 95, 105, 116, 117, 118, 145, 152, 156, 157, 162, 177, 180, 198, 204], "ζ = 1/8*": [18, 21, 42, 87, 97, 104, 107, 116, 121, 143, 148, 154, 162, 164, 174, 179, 195, 203], "ζ = 1/4*": [35, 42, 81, 83, 92, 102, 102, 111, 123, 136, 142, 153, 165, 167, 169, 180, 189, 201], "ζ = 3/8*": [46, 62, 78, 86, 99, 102, 110, 113, 123, 126, 138, 154, 155, 166, 169, 180, 184, 197], "ζ = 1/2": [49, 72, 74, 88, 94, 106, 109, 116, 122, 134, 136, 148, 157, 160, 166, 178, 188, 194]}}, "density_of_states": {"bin_width_cm-1": 20, "percent_of_modes": [0, 1, 5, 11, 13, 16, 12, 12, 11, 12, 5]}, "mean_frequency_cm-1": 128, "mean_frequency_by_element_cm-1": {"Ni": 168, "Pt": 120}, "debye_temperature_of_the_mean_frequency_K": 245, "widest_gap_cm-1": 0, "zero_point_energy_meV_per_atom": 23.7, "vibrational_free_energy_meV_per_atom": {"50 K": 23, "100 K": 18, "200 K": -6, "298 K": -42, "600 K": -195, "1000 K": -458}, "vibrational_entropy_J_per_K_mol_atoms": {"50 K": 5.1, "100 K": 15.2, "200 K": 30.0, "298 K": 39.4, "600 K": 56.5, "1000 K": 69.2}, "isochoric_heat_capacity_J_per_K_mol_atoms": {"50 K": 10.0, "100 K": 18.7, "200 K": 23.1, "298 K": 24.1, "600 K": 24.7, "1000 K": 24.9}, "isochoric_specific_heat_at_298_K_J_per_g_K": 0.14, "mean_on_site_force_constant_N_per_m": {"Ni": 101, "Pt": 186}, "rms_displacement_along_one_axis_at_298_K_Å": {"Ni": 0.08, "Pt": 0.069}, "rms_displacement_along_one_axis_at_0_K_Å": {"Ni": 0.043, "Pt": 0.029}, "rms_displacement_by_axis_at_298_K_Å": {"Ni": {"a": 0.078, "b": 0.078, "c": 0.082}, "Pt": {"a": 0.07, "b": 0.069, "c": 0.069}}}, "structure": {"cell": {"a": 3.875, "b": 11.663, "c": 3.906}, "sites": [["Ni", "2a", 0, 0, 0], ["Pt", "2c", 0.5, 0, 0.5], ["Pt", "4i", 0, 0.3403, 0], ["Pt", "4j", 0, 0.1653, 0.5]], "relaxed_in": "r²SCAN", "starting_structure": "a calculated one from the Alexandria database"}, "ground_state": {"method": "r²SCAN", "program": "dft", "energy_above_hull_meV_per_atom": 0, "magnetic_order": "ferromagnetic", "kind_of_order_is_decided_in_this_method": false}, "notes_on_the_results": {"notes": ["The zone's boundary is listed only where a wave doubles the cell. The softest mode there has 100% of its kinetic energy on Pt. Pt moves furthest.", "The spectrum has no gap wider than 6 cm⁻¹.", "The forces are those of its calculated ferromagnetic order at 0 K.", "The remaining notes are on the crystal's structure and ground state.", "A distortion to a lower symmetry strains the crystal by up to 0.3% and shifts atoms by up to 0.02 Å, which is averaged out in the structure that is given.", "Spin–orbit coupling takes the ground state's density of states at the Fermi level from 1.03 to 1.34 per eV per atom. So large a change may come from a sharp peak, and is then unreliable."]}, "run_times": {"this_property": ["r²SCAN single point, 78 runs (spin-polarised): from 45 s (6 atoms, 1,152 k-points) to 20 min (24 atoms, 288 k-points) on 16 vCPUs, summing to 7.1 h.", "phonopy, phonon spectrum and thermal properties from given force constants (6 atoms): 2 s on 4 vCPUs (AMD EPYC).", "phonopy, phonon density of states from given force constants (6 atoms): 2 s on 4 vCPUs (AMD EPYC).", "phonopy, phonon dispersion from given force constants (6 atoms): 1 s on 4 vCPUs (AMD EPYC).", "Together these used 114 vCPU-hours."]}}